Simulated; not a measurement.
{"formula": "Ba3Au2Sn2", "space_group": "C2/m", "property": "Bader charges", "method": {"name": "r²SCAN, with Bader's analysis of the density", "program": "our DFT code", "known_error": "In our tests on over 100 crystals, our DFT code's and VASP's mean charges of an element differed by 0.01 e in the median, and by about 0.3 e at most, in perchlorates, where our DFT code's match a calculation with all the electrons."}, "notes": ["Sites are numbered by element in the order of the structure's list, and are given only where an element's atoms differ by 0.05 e or more.", "A Bader charge is not an oxidation state: in a salt it's usually smaller, and in an alloy it also counts how the atoms share the space.", "Our own script averages the atoms' charges, and gives any maximum of the density on a bond between two like atoms of a non-metal or metalloid to those atoms.", "Electrons between the atoms, as in an electride, count as an atom's unless the density has a maximum there.", "The values leave out spin–orbit coupling."], "structure": {"cell": {"a": 12.421, "b": 4.974, "c": 8.436, "beta": 110.21}, "sites": [["Ba", "2a", 0, 0, 0], ["Ba", "4i", 0.183, 0, 0.6562], ["Au", "4i", 0.3113, 0, 0.0736], ["Sn", "4i", 0.4722, 0, 0.6536]], "relaxed_in": "r²SCAN", "starting_structure": "a calculated one from the Alexandria database"}, "values": {"mean_charges_e": {"Ba": 1.26, "Au": -0.89, "Sn": -1.0}, "charges_of_unlike_sites_e": {"Ba1": 1.34, "Ba2": 1.22}, "mean_basin_volumes_Å3": {"Ba": 30.3, "Au": 32.6, "Sn": 44.2}}, "ground_state": {"method": "r²SCAN", "program": "our DFT code", "energy_above_hull_meV_per_atom": 48, "magnetic_order": "none"}, "run_times": {"this_property": ["Our DFT code, r²SCAN single point with Bader charges (7 atoms, 400 k-points): 10 s on 16 vCPUs (AMD EPYC)."]}}